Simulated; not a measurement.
{"formula": "Zr3Ag2In4", "space_group": "C2/m", "property": "orbital make-up of the electronic states", "method": {"name": "r²SCAN, with Löwdin's projections of the states", "program": "our DFT code", "known_error": "In our tests on 61 crystals, our DFT code and VASP agreed within 0.05 eV on a centre and 1 point on a share nine times in ten, but another choice of orbitals often changes a share by 10 to 60% of itself, and typically moves a centre by 0.1 eV, or by 0.3 for an early metal's d and 0.7 for a metal's p."}, "notes": ["Our DFT code projects the states on free atoms' orbitals, made orthogonal by Löwdin's method, and our own script averages over energy, so counts and shares are approximate.", "A shell's centre is the mean energy of the middle 80% of its filled states, over all its element's atoms, and its marks are the means around their 10% and 90% points. Its count includes its share of the bonds, so a formally empty shell has one too.", "Energies are from the Fermi level, and states are counted down to −12 eV, or −17 for Zr 4d, In 5s and In 5p. A shell may have gaps between its marks, so its centre is a mean and needn't be a level. Weight in a distant band can pull a mark far out, and the centre too.", "Densities of states are of both spins, and are converged to about 5%, except beside narrow peaks and in dips. Those at the Fermi level are averaged over about 0.1 eV, so beside a steep edge they take in its tail.", "The rest of the states lies in shells that aren't named, such as most elements' outer s, or in no orbital, as between the atoms. Most metals' empty p shells aren't projected on, so their neighbours' counts and shares take in part of that weight.", "These states are calculated without spin–orbit coupling, which would split In 5p."], "values": {"filled_shells": {"Zr 4d": {"electrons_per_atom": 3.1, "centre_eV": -1.67, "lower_mark_eV": -5.3, "upper_mark_eV": -0.3}, "Ag 4d": {"electrons_per_atom": 9.7, "centre_eV": -5.34, "lower_mark_eV": -6.0, "upper_mark_eV": -4.4}, "In 5s": {"electrons_per_atom": 1.1, "centre_eV": -6.3, "lower_mark_eV": -8.5, "upper_mark_eV": -2.6}, "In 5p": {"electrons_per_atom": 2.4, "centre_eV": -2.92, "lower_mark_eV": -6.6, "upper_mark_eV": -0.7}}, "states_at_the_fermi_level_per_eV_per_atom": 0.41, "mean_states_per_eV_per_atom_in_ranges_from_the_fermi_level": {"−1.5 to 0 eV": 0.64, "−0.3 to 0 eV": 0.56, "0 to 0.3 eV": 0.37, "0 to 1.5 eV": 0.62}, "shares_at_the_fermi_level_percent": {"Zr 4d": 72, "In 5p": 18, "Ag 4d": 3, "In 5s": 1, "the rest": 5}, "states_at_the_fermi_level_per_eV_per_atom_of_its_element": {"Zr 4d": 0.88, "Ag 4d": 0.063, "In 5s": 0.011, "In 5p": 0.17}}, "structure": {"cell": {"a": 10.476, "b": 4.756, "c": 8.839, "beta": 120.48}, "sites": [["Zr", "2a", 0, 0, 0], ["Zr", "4i", 0.3355, 0, 0.3318], ["Ag", "4i", 0.3922, 0, 0.7217], ["In", "4i", 0.0663, 0, 0.3942], ["In", "4i", 0.287, 0, 0.9444]], "relaxed_in": "r²SCAN", "starting_structure": "a calculated one from the Alexandria database"}, "ground_state": {"method": "r²SCAN", "program": "our DFT code", "energy_above_hull_meV_per_atom": 63, "magnetic_order": "none"}, "notes_on_the_results": {"notes": ["Within 1.5 eV of the Fermi level the density of states, per eV and atom and averaged over about 0.1 eV, is highest (0.97) at +0.85 eV. Within 1.5 eV of the Fermi level it is lowest (0.32) at +0.35 eV."]}, "run_times": {"this_property": ["Our DFT code, r²SCAN single point with density of states (9 atoms, 9×9×9 k-mesh, 16×16×16 k-mesh for the density of states): 78 s on 16 vCPUs (AMD EPYC)."]}}